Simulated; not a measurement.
{"series": "adsorption of a growth species, as the crystal changes (reaction: AlCH₃(g) → AlCH₃*; face: (10-10); cover: none)", "what_changes": "the crystal", "about": "These values are gathered from the members' own records, and the series may have further members that aren't given here. A pair of members is compared in the methods that have both. The methods disagree on it if two put it in opposite orders, each by more than any stated margin, and it's otherwise too close to tell if one is within that margin. Signs are counted likewise. A percentage is null where the mean size is within the margin. Agreement between methods doesn't show that they're right.", "quantities": [{"quantity": "the adsorption energy, in eV", "methods_and_checks": ["Plane-wave PAW DFT on slabs in the DFT code, with no zero-point terms. A learned potential proposed the structures, r²SCAN+rVV10 converged them, and any other method is a single point on those. This sort of step hasn't been checked against measurements. Where 17 of our saddles' energies from the gas were set against experiments, mostly for small molecules on silicon and metals, r²SCAN+rVV10 was off by 0.38 eV on average (70% of their mean size), and too low in 16. On the same structures the error was 0.30 eV (55%) in rev-vdW-DF2, 0.28 eV (51%) in RPBE. RPBE has no dispersion term, so can put a state that dispersion binds, as it does a large adsorbed molecule, far too high. The methods' agreement is therefore also counted without it."], "members": [{"member": "AlN", "r²SCAN+rVV10": -3.13, "HSE06-D3(BJ)": -3.16, "rev-vdW-DF2": -2.75, "RPBE": -2.36, "ωB97M-V": -2.67}, {"member": "GaN", "r²SCAN+rVV10": -3.38, "HSE06-D3(BJ)": -3.37, "rev-vdW-DF2": -3.06, "RPBE": -2.64, "ωB97M-V": -3.12}, {"member": "InN", "note": "Its own record lists a doubt. It opens a bond of the surface's as it binds.", "r²SCAN+rVV10": -4.48, "HSE06-D3(BJ)": -4.37, "rev-vdW-DF2": -4.2, "RPBE": -3.86}], "agreement": {"margin": 0.03, "all methods but RPBE": {"on_each_member's_sign": {"agree": 3, "disagree": 0}, "on_each_pair's_order": {"agree": 3, "disagree": 0}}, "all methods": {"on_each_member's_sign": {"agree": 3, "disagree": 0}, "on_each_pair's_order": {"agree": 3, "disagree": 0}}, "HSE06-D3(BJ) against r²SCAN+rVV10": {"on_each_member's_sign": {"agree": 3, "disagree": 0}, "on_each_pair's_order": {"agree": 3, "disagree": 0}, "mean_difference": 0.03, "mean_absolute_difference_as_percent_of_the_mean_size": 1.4, "mean_absolute_difference_in_changes_between_members_as_percent_of_their_mean_size": 10.4}, "rev-vdW-DF2 against r²SCAN+rVV10": {"on_each_member's_sign": {"agree": 3, "disagree": 0}, "on_each_pair's_order": {"agree": 3, "disagree": 0}, "mean_difference": 0.327, "mean_absolute_difference_as_percent_of_the_mean_size": 8.9, "mean_absolute_difference_in_changes_between_members_as_percent_of_their_mean_size": 7.4}, "ωB97M-V against r²SCAN+rVV10": {"on_each_member's_sign": {"agree": 2, "disagree": 0}, "on_each_pair's_order": {"agree": 1, "disagree": 0}, "mean_difference": 0.36, "mean_absolute_difference_as_percent_of_the_mean_size": 11.1, "mean_absolute_difference_in_changes_between_members_as_percent_of_their_mean_size": 80.0}, "RPBE against r²SCAN+rVV10": {"on_each_member's_sign": {"agree": 3, "disagree": 0}, "on_each_pair's_order": {"agree": 3, "disagree": 0}, "mean_difference": 0.71, "mean_absolute_difference_as_percent_of_the_mean_size": 19.4, "mean_absolute_difference_in_changes_between_members_as_percent_of_their_mean_size": 11.1}}}]}